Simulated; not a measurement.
{"formula": "Y2Cu2Sb", "space_group": "P4/mbm", "property": "plasma frequency and Fermi velocity", "method": {"name": "r²SCAN", "program": "The DFT code and BoltzTraP2 26.3.1", "known_error": "In our tests on 28 metals, its plasma frequencies missed the measured ones by 13% in the median and were mostly too high, most of all in the magnets Fe and FeSn, at 1.7 and 2.6 times the measured."}, "notes": ["BoltzTraP2 interpolated the bands from 635 irreducible k-points. The sums over the Fermi surface are at 300 K, without spin–orbit coupling. The plasma frequency is Drude's, unscreened. All electrons are taken to have one mean free path λ, which isn't calculated. Correlations that make electrons heavier are left out."], "structure": {"cell": {"a": 7.189, "c": 4.083}, "sites": [["Y", "4g", 0.1716, 0.6716, 0], ["Cu", "4h", 0.3804, 0.8804, 0.5], ["Sb", "2b", 0, 0, 0.5]], "relaxed_in": "r²SCAN", "starting_structure": "a calculated one from the Alexandria database"}, "values": {"plasma_frequency_eV": 2.98, "rms_fermi_velocity_1e5_m_per_s": 3.42, "resistivity_times_mean_free_path_1e-16_ohm_m2": 24.0, "lowest_plasma_frequency_eV": 2.56, "highest_plasma_frequency_eV": 3.67, "resistivity_times_mean_free_path_along_best_axis_1e-16_ohm_m2": 15.8, "resistivity_times_mean_free_path_along_worst_axis_1e-16_ohm_m2": 32.5}, "ground_state": {"method": "r²SCAN", "program": "dft", "energy_above_hull_meV_per_atom": 125, "magnetic_order": "none"}, "notes_on_the_results": {"notes": ["The plasma frequency is 2.56 eV in the ab plane and 3.67 along c, with a root mean square of 2.98. On their own k-mesh, these sums have 0.61 states per eV and atom at the Fermi level.", "The resistivity times λ is 32.5 × 10⁻¹⁶ Ω m² in the ab plane and 15.8 along c, with a harmonic mean of 24.0."]}, "run_times": {"this_property": ["r²SCAN single point with band energies (10 atoms, 216 k-points, bands at 48 k-points): 27 s on 4 vCPUs (Intel Xeon).", "r²SCAN single point with band energies, 6 runs (10 atoms, 216 k-points): from 14 s (bands at 110 k-points) to 43 s (bands at 320 k-points) on 16 vCPUs (Intel Xeon), summing to 3.0 min.", "BoltzTraP2, band interpolation and Boltzmann transport, 4 runs (10 atoms, 6 bands): from 4 s (48 irreducible k-points) to 7 s (635 irreducible k-points) on 4 vCPUs (AMD EPYC), summing to 21 s.", "Together these used 51 vCPU-minutes."]}}